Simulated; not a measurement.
{"formula": "Mn5Fe3", "space_group": "Cmmm", "property": "surface energy and work function", "of": {"face": "(1 1 0)", "terminations": ["Mn, with Fe at 0.10 Å beneath it as cut", "2 Mn, with Mn at 1.32 Å beneath it as cut"]}, "method": {"name": "r²SCAN on a slab", "program": "dft", "known_error": "In our r²SCAN tests on four faces of Fe and Ni, work functions were 0.25 to 1.0 eV too low, and Fe's mean surface energy matched measurement; other magnets' are untested."}, "notes": ["The slab was started in the crystal's magnetic order, and no other was tried at the face.", "The surface stress is rough: in our test on one face of a metal, it went from 0.8 to 1.9 N/m with the mesh and the thickness.", "The moments are sizes, for each element's outermost atoms, however deep those lie. Each is within a sphere whose radius is about 0.4 of its atom's shortest bond, so a change in that bond at the face changes the value by that alone.", "The cut breaks 37.4 Mn–Fe (2.61 to 2.75 Å) and 26.7 Mn–Mn (2.55 to 2.71 Å) bonds per nm², for the two new faces together.", "The slab's two sides differ, so its energy and stress are their means, and any pair of numbers is in the order of the terminations.", "The slab is bare and stoichiometric. A learned potential (PET-OMat) chose its cut and starting positions, from which r²SCAN relaxed it, with its middle held. A reconstruction may have been missed, and no other thickness was tried.", "The remaining notes are on the crystal's structure and ground state.", "r²SCAN puts the magnetic metals Cr, Fe and Co too low in energy beside many of their compounds, so one that has been made can seem unstable, most of all where that element is among its competing phases.", "r²SCAN can give a metal moments that are too large, or that the real one lacks, and can choose the wrong order.", "r²SCAN's large moments on Mn made several metals' volumes over 5% too large in our tests."], "structure": {"cell": {"a": 7.511, "b": 7.818, "c": 3.449}, "sites": [["Mn", "2a", 0, 0, 0], ["Mn", "4e", 0.25, 0.25, 0], ["Mn", "4j", 0, 0.2441, 0.5], ["Fe", "2b", 0.5, 0, 0], ["Fe", "4h", 0.2629, 0, 0.5]], "relaxed_in": "r²SCAN", "starting_structure": "a calculated one from the Alexandria database", "slab": {"atoms": 24, "thickness_A": 16.2, "surface_cell": {"a": 3.45, "b": 5.42, "gamma": 90.0}}}, "values": {"mean_surface_energy_J_per_m2": 1.92, "work_function_eV": [3.74, 3.9], "mean_tensile_surface_stress_averaged_over_directions_N_per_m": 1.2, "outer_atoms_move_out_from_slab_middle_A": [{"Mn": 0.04}, {"Mn": 0.11}], "moment_within_spheres_of_topmost_atoms_μB": [{"Mn": 4.12, "Fe": 2.88}, {"Mn": 3.99, "Fe": 2.61}], "their_moment_within_spheres_in_the_crystal_μB": [{"Mn": 3.67, "Fe": 2.36}, {"Mn": 3.17, "Fe": 2.36}]}, "ground_state": {"method": "r²SCAN", "program": "dft", "energy_above_hull_meV_per_atom": 71, "magnetic_order": "ferrimagnetic"}, "notes_on_the_results": {"notes": ["Another cut of this face gives 2.16 J/m², as the mean of its two sides."]}, "run_times": {"this_property": ["The learned potential PET-OMat, first guess at the structure, which DFT may not use (8 atoms): 12 s on 4 vCPUs (AMD EPYC).", "The learned potential PET-OMat, screening and relaxations of candidate slabs, 3 runs (at most 96 atoms): from 37 s (1 face) to 2.6 min (12 faces) on 16 vCPUs (AMD EPYC), summing to 3.9 min.", "r²SCAN relaxation in a fixed cell, 4 runs (spin-polarised, cell with vacuum): from 66 s (24 atoms, 55 k-points, 5 steps) to 4.0 min (48 atoms, 35 k-points, 6 steps) on 16 vCPUs (AMD EPYC), summing to 8.9 min.", "r²SCAN single point, 7 runs (spin-polarised): from 33 s (8 atoms, 1,920 k-points) to 5.0 min (48 atoms, 70 k-points, cell with vacuum) on 16 vCPUs (AMD EPYC), summing to 12 min.", "Together these used 6.7 vCPU-hours.", "These runs were for 4 cuts of its faces together."]}}